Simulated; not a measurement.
{"material": "amorphous Si₆₀Y₂₃Zr₁₇ oxynitride with 29% N", "family": "silicate glasses and oxynitrides", "design": {"base": "Si", "second": "Y", "second_percent": 23, "third": "Zr", "third_percent": 17, "fourth": null, "fourth_percent": 0, "nitrogen": 29}, "nominal_atomic_percent": {"N": 18.04, "O": 44.17, "Si": 22.67, "Y": 8.69, "Zr": 6.42}, "method": "The learned potential PET-MAD-S 1.6 cooled 6 melts of about 100 atoms (starting temperature 4100 to 4300 K) at 91 to 95 K/ps, with its pressure corrected to DFT's, to 45% of their starting temperature, and then to 300 K in a few ps. r²SCAN+rVV10 then relaxed each glass's atoms and volume at 0 K. Springs kept the hot anions from pairing. So fast a quench leaves more disorder than a real glass has, and the composition may really crystallise or unmix. VASP then calculated the cells in r²SCAN+rVV10 at one k-point, without spin. A cell counts as relaxed if no force is over 0.15 eV/Å. A learned potential proposes how the ions follow a strain or a field, and directions in which it slides are pinned. That can leave one cell's modulus a fifth too high. The moduli are Voigt's averages, an upper bound. Neighbours are counted within 1.32 times the cation's usual distance to its three nearest anions, and their means are over the cations. The mean bond length averages each kind of bond's median. The formation energy is from the elements' crystals and molecules, whose runs had their own cutoff and k-meshes, with no correction. The electrons' responses are plain r²SCAN's. The spectrum is of independent electrons on a finer mesh, with the empty bands raised by HSE06's shift. Tauc's line is fitted where α is 30,000 to 200,000 per cm, and no gap is given where it ends well below the cells' lowest transitions. The index is at 633 nm, from ε∞ in a finite field, with that spectrum's dispersion.", "check_against_measurements": {"summary": "Against measurements on dense films and bulk glasses of oxides and oxynitrides, this method's mean error, and its root-mean-square error in a change, were: density 1% low and 5% (45 cases); Young's modulus 18% low and 21% (29 cases); index 1% high and 3% (34 cases); dielectric constant κ 3% low and 37% (76 cases); Tauc gap 13% low and 23% (31 cases, and 1 with no value). Over amorphous materials of all sorts, they were 1% high and 2% for 50 bond lengths, and 1% high and 13% for 53 coordination numbers. No formation energy or thermal conductivity was compared.", "properties": {"density": {"bar": "met", "least_change_taken_as_resolved": "12%"}, "Young's modulus": {"bar": "missed, with an error in a change of 21% (23% among films), against a bar of 11% and 64% for predicting no change", "least_change_taken_as_resolved": "26%"}, "refractive index": {"bar": "missed, with an error in a change of 4.1% among films, against a bar of 3.5% and 19% for predicting no change", "least_change_taken_as_resolved": "7%"}, "dielectric constant κ": {"bar": "missed, with an error in a change of 37% (45% among films), against a bar of 15% and 90% for predicting no change", "least_change_taken_as_resolved": "57%"}, "Tauc gap": {"bar": "missed, with an error in a change of 23%, against a bar of 9% and 39% for predicting no change", "least_change_taken_as_resolved": "26%"}, "mean bond length": {"bar": "missed, with an error in a change of 2.7% among films, against a bar of 2% and 22% for predicting no change", "least_change_taken_as_resolved": "4%"}, "mean coordination number": {"bar": "missed, with an error in a change of 13% (15% among films), against a bar of 10% and 69% for predicting no change", "least_change_taken_as_resolved": "17%"}}}, "density_g_per_cm3": {"mean": 3.829, "standard_error": 0.06, "cells": 6}, "youngs_modulus_gpa": {"mean": 115.655, "standard_error": 3.511, "cells": 6}, "refractive_index": {"mean": 1.917, "standard_error": 0.02, "cells": 4}, "static_dielectric_constant": {"mean": 11.832, "standard_error": 0.516, "cells": 4}, "tauc_gap_ev": {"mean": 4.236, "standard_error": 0.149, "cells": 4}, "mean_coordination": {"mean": 4.898, "standard_error": 0.059, "cells": 6}, "mean_bond_length_angstrom": {"mean": 1.977, "standard_error": 0.008, "cells": 6}, "formation_energy_ev_per_atom": {"mean": -2.688, "standard_error": 0.014, "cells": 6}, "reuss_lower_bound_on_youngs_modulus_gpa": 106.978, "neighbours": {"N": {"Si": {"number": 1.954, "median_distance_angstrom": 1.711}, "Y": {"number": 0.741, "median_distance_angstrom": 2.412}, "Zr": {"number": 0.667, "median_distance_angstrom": 2.189}}, "O": {"Si": {"number": 1.273, "median_distance_angstrom": 1.641}, "Y": {"number": 0.955, "median_distance_angstrom": 2.337}, "Zr": {"number": 0.591, "median_distance_angstrom": 2.157}}, "Si": {"N": {"number": 1.551, "median_distance_angstrom": 1.711}, "O": {"number": 2.471, "median_distance_angstrom": 1.641}}, "Y": {"N": {"number": 1.538, "median_distance_angstrom": 2.412}, "O": {"number": 4.846, "median_distance_angstrom": 2.337}}, "Zr": {"N": {"number": 1.895, "median_distance_angstrom": 2.189}, "O": {"number": 4.105, "median_distance_angstrom": 2.157}}}, "spectrum": {"note": "Near and below the gap it includes the defect states that so fast a quench leaves.", "photon_energy_ev": [3.2, 3.7, 4.2, 4.7, 5.2, 5.7, 6.2, 6.7, 7.2], "epsilon_2": [0.0, 0.005, 0.071, 0.148, 0.509, 1.121, 1.57, 1.946, 2.405]}, "notes_on_the_results": {"remarks": ["HSE06's highest filled and lowest empty levels at Γ, which may be a defect's, lie 3.62, 3.97, 4.47, 4.03 eV apart in the cells. It puts the six levels on each side of the gap 0.98 eV further apart, on average, than r²SCAN does.", "Tauc's line is fitted to the cells' mean r²SCAN spectrum of independent electrons, raised by that much, where α is 30,000 to 200,000 cm⁻¹. α first reaches 10,000 cm⁻¹ at 4.25 eV and 100,000 cm⁻¹ at 5.50 eV.", "The cells' own indices are 1.912, 1.937, 1.864, 1.955, and those cells' mean density is 3.829 g/cm³."]}, "run_times": ["melt and quench on the learned potential PET-MAD-S 1.6 (with VASP's single points, to correct its pressure), 6 runs (98 to 103 atoms): 4,229 to 4,882 s each on 4 vCPUs (AMD EPYC).", "r²SCAN+rVV10 relaxation in VASP, 6 runs (98 to 103 atoms): 318 to 752 s each on 16 vCPUs (AMD EPYC, Intel Xeon).", "r²SCAN response to a field in VASP, 4 runs (98 to 103 atoms): 1,193 to 1,836 s each on 16 vCPUs (AMD EPYC).", "r²SCAN+rVV10 force constants in VASP, 4 runs (98 to 103 atoms): 366 to 775 s each on 16 vCPUs (AMD EPYC, Intel Xeon).", "r²SCAN+rVV10 elastic constants in VASP, 6 runs (98 to 103 atoms): 511 to 895 s each on 16 vCPUs (AMD EPYC, Intel Xeon).", "HSE06 levels in VASP, 4 runs (98 to 103 atoms): 114 to 324 s each on 16 vCPUs (AMD EPYC, Intel Xeon).", "r²SCAN optical spectrum in VASP, 4 runs (98 to 103 atoms): 349 to 440 s each on 16 vCPUs (AMD EPYC, Intel Xeon)."]}